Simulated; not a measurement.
{"series": "The ions of MO(NH2)3, in the gas", "what_changes": "the central atom, M", "about": "These values are gathered from the members' own records, and the series may have further members that aren't given here. A pair of members is compared in the methods that have both. The methods disagree on it if two put it in opposite orders, each by more than any stated margin, and it's otherwise too close to tell if one is within that margin. Signs are counted likewise. A percentage is null where the mean size is within the margin. Agreement between methods doesn't show that they're right.", "quantities": [{"quantity": "the vertical ionisation energy, in eV", "methods_and_checks": ["Single points in PySCF, in a triple-zeta basis with diffuse functions (quadruple zeta for CCSD(T)), on ωB97X-D3(BJ) structures, with a shared spin–orbit shift and, unless the value is vertical, zero-point energy. A member may never have been made. The check that follows covers only the members that are marked as within it. On 24 measured vertical ionisation energies of transition metals' compounds (d⁰ and d¹⁰ halides and oxides, metallocenes and two carbonyls), ωB97M-V is off by a mean of 0.22 eV (2.3%), which passes the limit of 5% that was set beforehand, as do its trends."], "members": [{"member": "VO(NH2)3", "note": "In the reference determinant of CCSD(T), VO(NH2)3⁺ at the neutral's structure is a mixture of spins (⟨S²⟩ is 1.05, against 0.75 for a pure doublet), which makes CCSD(T) and B2GP-PLYP-D3(BJ) less sure.", "ωB97M-V": 8.93, "PBE0-D3(BJ)": 8.66, "r²SCAN-D4": 8.5, "B2GP-PLYP-D3(BJ)": 9.18, "CCSD(T)": 8.88}, {"member": "NbO(NH2)3", "note": "In the reference determinant of B2GP-PLYP-D3(BJ), NbO(NH2)3⁺ at the neutral's structure is a mixture of spins (⟨S²⟩ is 0.95, against 0.75 for a pure doublet), which makes B2GP-PLYP-D3(BJ) less sure. NbO(NH2)3 keeps 1 imaginary mode, of up to 79i cm⁻¹, which pushing the atoms that way didn't remove.", "ωB97M-V": 8.99, "PBE0-D3(BJ)": 8.62, "r²SCAN-D4": 8.39, "B2GP-PLYP-D3(BJ)": 8.82, "CCSD(T)": 8.87}, {"member": "TaO(NH2)3", "note": "In the reference determinant of B2GP-PLYP-D3(BJ), TaO(NH2)3⁺ at the neutral's structure is a mixture of spins (⟨S²⟩ is 0.90, against 0.75 for a pure doublet), which makes B2GP-PLYP-D3(BJ) less sure.", "ωB97M-V": 9.19, "PBE0-D3(BJ)": 8.78, "r²SCAN-D4": 8.52, "B2GP-PLYP-D3(BJ)": 9.0, "CCSD(T)": 9.1}], "agreement": {"margin": 0.05, "all methods": {"on_each_member's_sign": {"agree": 3, "disagree": 0}, "on_each_pair's_order": {"agree": 1, "disagree": 2}}, "PBE0-D3(BJ) against ωB97M-V": {"on_each_member's_sign": {"agree": 3, "disagree": 0}, "on_each_pair's_order": {"agree": 2, "disagree": 0, "too_close_to_tell": 1}, "mean_difference": -0.35, "mean_absolute_difference_as_percent_of_the_mean_size": 3.9, "mean_absolute_difference_in_changes_between_members_as_percent_of_their_mean_size": 53.8}, "r²SCAN-D4 against ωB97M-V": {"on_each_member's_sign": {"agree": 3, "disagree": 0}, "on_each_pair's_order": {"agree": 1, "disagree": 1, "too_close_to_tell": 1}, "mean_difference": -0.567, "mean_absolute_difference_as_percent_of_the_mean_size": 6.3, "mean_absolute_difference_in_changes_between_members_as_percent_of_their_mean_size": 92.3}, "B2GP-PLYP-D3(BJ) against ωB97M-V": {"on_each_member's_sign": {"agree": 3, "disagree": 0}, "on_each_pair's_order": {"agree": 1, "disagree": 2}, "mean_difference": -0.0367, "mean_absolute_difference_as_percent_of_the_mean_size": 2.3, "mean_absolute_difference_in_changes_between_members_as_percent_of_their_mean_size": 169.2}, "CCSD(T) against ωB97M-V": {"on_each_member's_sign": {"agree": 3, "disagree": 0}, "on_each_pair's_order": {"agree": 2, "disagree": 0, "too_close_to_tell": 1}, "mean_difference": -0.0867, "mean_absolute_difference_as_percent_of_the_mean_size": 1.0, "mean_absolute_difference_in_changes_between_members_as_percent_of_their_mean_size": 26.9}}}, {"quantity": "the adiabatic ionisation energy, in eV", "methods_and_checks": ["Single points in PySCF, in a triple-zeta basis with diffuse functions (quadruple zeta for CCSD(T)), on ωB97X-D3(BJ) structures, with a shared spin–orbit shift and, unless the value is vertical, zero-point energy. A member may never have been made. Each ion has the lowest form that any start reached. Other isomers weren't searched for, and may lie lower. The check that follows covers only the members that are marked as within it. On 23 measured adiabatic ionisation energies of transition metals' compounds (small oxides, carbonyls, Cp compounds and three monofluorides), ωB97M-V is off by a mean of 0.22 eV (2.9%), which passes the limit of 5% that was set beforehand, as do its trends."], "members": [{"member": "VO(NH2)3", "note": "In the reference determinant of CCSD(T), VO(NH2)3⁺ is a mixture of spins (⟨S²⟩ is 0.92, against 0.75 for a pure doublet), which makes CCSD(T) and B2GP-PLYP-D3(BJ) less sure.", "ωB97M-V": 8.52, "PBE0-D3(BJ)": 8.34, "r²SCAN-D4": 8.23, "B2GP-PLYP-D3(BJ)": 8.65, "CCSD(T)": 8.49}, {"member": "NbO(NH2)3", "note": "NbO(NH2)3 keeps 1 imaginary mode, of up to 79i cm⁻¹, which pushing the atoms that way didn't remove.", "ωB97M-V": 8.79, "PBE0-D3(BJ)": 8.6, "r²SCAN-D4": 8.46, "B2GP-PLYP-D3(BJ)": 8.69, "CCSD(T)": 8.76}, {"member": "TaO(NH2)3", "ωB97M-V": 9.02, "PBE0-D3(BJ)": 8.79, "r²SCAN-D4": 8.62, "B2GP-PLYP-D3(BJ)": 8.92, "CCSD(T)": 8.98}], "agreement": {"margin": 0.05, "all methods": {"on_each_member's_sign": {"agree": 3, "disagree": 0}, "on_each_pair's_order": {"agree": 2, "disagree": 0, "too_close_to_tell": 1}}, "PBE0-D3(BJ) against ωB97M-V": {"on_each_member's_sign": {"agree": 3, "disagree": 0}, "on_each_pair's_order": {"agree": 3, "disagree": 0}, "mean_difference": -0.2, "mean_absolute_difference_as_percent_of_the_mean_size": 2.3, "mean_absolute_difference_in_changes_between_members_as_percent_of_their_mean_size": 10.0}, "r²SCAN-D4 against ωB97M-V": {"on_each_member's_sign": {"agree": 3, "disagree": 0}, "on_each_pair's_order": {"agree": 3, "disagree": 0}, "mean_difference": -0.34, "mean_absolute_difference_as_percent_of_the_mean_size": 3.9, "mean_absolute_difference_in_changes_between_members_as_percent_of_their_mean_size": 22.0}, "B2GP-PLYP-D3(BJ) against ωB97M-V": {"on_each_member's_sign": {"agree": 3, "disagree": 0}, "on_each_pair's_order": {"agree": 2, "disagree": 0, "too_close_to_tell": 1}, "mean_difference": -0.0233, "mean_absolute_difference_as_percent_of_the_mean_size": 1.3, "mean_absolute_difference_in_changes_between_members_as_percent_of_their_mean_size": 46.0}, "CCSD(T) against ωB97M-V": {"on_each_member's_sign": {"agree": 3, "disagree": 0}, "on_each_pair's_order": {"agree": 3, "disagree": 0}, "mean_difference": -0.0333, "mean_absolute_difference_as_percent_of_the_mean_size": 0.4, "mean_absolute_difference_in_changes_between_members_as_percent_of_their_mean_size": 2.0}}}, {"quantity": "the adiabatic electron affinity, in eV", "methods_and_checks": ["Single points in PySCF, in a triple-zeta basis with diffuse functions (quadruple zeta for CCSD(T)), on ωB97X-D3(BJ) structures, with a shared spin–orbit shift and, unless the value is vertical, zero-point energy. A member may never have been made. Each ion has the lowest form that any start reached. Other isomers weren't searched for, and may lie lower. The check that follows covers only the members that are marked as within it. On 36 measured adiabatic electron affinities of transition metals' compounds (mostly oxides and carbonyls, with only two halides), ωB97M-V is off by a mean of 0.20 eV (9.8%), which passes the limit of 12% that was set beforehand, as do its trends."], "members": [{"member": "VO(NH2)3", "note": "ωB97M-V is 0.36 eV from CCSD(T) for this value, so the main value is unsure. CCSD(T) is unsure, since its triples move it by 0.63 eV for this value.", "ωB97M-V": 1.23, "PBE0-D3(BJ)": 1.03, "r²SCAN-D4": 0.69, "B2GP-PLYP-D3(BJ)": 0.55, "CCSD(T)": 0.88}, {"member": "NbO(NH2)3", "note": "NbO(NH2)3 keeps 1 imaginary mode, of up to 79i cm⁻¹, which pushing the atoms that way didn't remove.", "ωB97M-V": 0.12, "PBE0-D3(BJ)": 0.01, "r²SCAN-D4": -0.04, "B2GP-PLYP-D3(BJ)": -0.04, "CCSD(T)": 0.08}, {"member": "TaO(NH2)3", "note": "In ωB97M-V the anion lies above the neutral and a free electron, so it's at best metastable.", "ωB97M-V": -0.32, "PBE0-D3(BJ)": -0.36, "r²SCAN-D4": -0.37, "B2GP-PLYP-D3(BJ)": -0.42, "CCSD(T)": -0.28}], "agreement": {"margin": 0.05, "all methods": {"on_each_member's_sign": {"agree": 2, "disagree": 0, "too_close_to_tell": 1}, "on_each_pair's_order": {"agree": 3, "disagree": 0}}, "PBE0-D3(BJ) against ωB97M-V": {"on_each_member's_sign": {"agree": 2, "disagree": 0, "too_close_to_tell": 1}, "on_each_pair's_order": {"agree": 3, "disagree": 0}, "mean_difference": -0.117, "mean_absolute_difference_as_percent_of_the_mean_size": 21.0, "mean_absolute_difference_in_changes_between_members_as_percent_of_their_mean_size": 10.3}, "r²SCAN-D4 against ωB97M-V": {"on_each_member's_sign": {"agree": 2, "disagree": 0, "too_close_to_tell": 1}, "on_each_pair's_order": {"agree": 3, "disagree": 0}, "mean_difference": -0.25, "mean_absolute_difference_as_percent_of_the_mean_size": 44.9, "mean_absolute_difference_in_changes_between_members_as_percent_of_their_mean_size": 31.6}, "B2GP-PLYP-D3(BJ) against ωB97M-V": {"on_each_member's_sign": {"agree": 2, "disagree": 0, "too_close_to_tell": 1}, "on_each_pair's_order": {"agree": 3, "disagree": 0}, "mean_difference": -0.313, "mean_absolute_difference_as_percent_of_the_mean_size": 56.3, "mean_absolute_difference_in_changes_between_members_as_percent_of_their_mean_size": 37.4}, "CCSD(T) against ωB97M-V": {"on_each_member's_sign": {"agree": 3, "disagree": 0}, "on_each_pair's_order": {"agree": 3, "disagree": 0}, "mean_difference": -0.117, "mean_absolute_difference_as_percent_of_the_mean_size": 25.7, "mean_absolute_difference_in_changes_between_members_as_percent_of_their_mean_size": 25.2}}}, {"quantity": "the peak of the total cross section for ionisation by electrons, in Å²", "methods_and_checks": ["The binary-encounter-Bethe (BEB) model, on PySCF's Hartree–Fock orbitals with its threshold moved to DFT's ionisation energy, or on G₀W₀'s levels from ωB97X-D3(BJ). Both have core potentials beyond Ne. On 1 measured peak cross section of a transition metal's compound, BEB on Hartree–Fock's levels is off by 0.30 Å² (2.0%), but that is too few to judge."], "members": [{"member": "VO(NH2)3", "BEB on Hartree–Fock's levels": 12.1, "BEB on G₀W₀'s levels": 14.2}, {"member": "NbO(NH2)3", "note": "NbO(NH2)3 keeps 1 imaginary mode, of up to 79i cm⁻¹, which pushing the atoms that way didn't remove.", "BEB on Hartree–Fock's levels": 13.0, "BEB on G₀W₀'s levels": 15.3}, {"member": "TaO(NH2)3", "BEB on Hartree–Fock's levels": 13.0, "BEB on G₀W₀'s levels": 15.1}], "agreement": {"BEB on G₀W₀'s levels against BEB on Hartree–Fock's levels": {"on_each_member's_sign": {"agree": 3, "disagree": 0}, "on_each_pair's_order": {"agree": 2, "disagree": 0, "too_close_to_tell": 1}, "mean_difference": 2.17, "mean_absolute_difference_as_percent_of_the_mean_size": 17.1, "mean_absolute_difference_in_changes_between_members_as_percent_of_their_mean_size": 22.2}}}, {"quantity": "the mean static electronic polarisability, in Å³", "methods_and_checks": ["ωB97M-V without its VV10 term, in PySCF, with all electrons in x2c-TZVPPall and diffuse functions. The polarisability is the electronic part alone, from the dipole in small static fields. The check that follows covers only the members that are marked as within it. On 16 measured polarisabilities (of hydrides, halides, three metallocenes and OsO4), ωB97M-V is off by a mean of 0.31 Å³ (3.6%), which passes the limit of 6% that was set beforehand, as do its trends."], "members": [{"member": "VO(NH2)3", "ωB97M-V": 10.4}, {"member": "NbO(NH2)3", "note": "NbO(NH2)3 keeps 1 imaginary mode, of up to 79i cm⁻¹, which pushing the atoms that way didn't remove.", "ωB97M-V": 10.9}, {"member": "TaO(NH2)3", "ωB97M-V": 10.6}]}]}